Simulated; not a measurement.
{"formula": "CdAl4As4Se", "space_group": "R3m", "property": "point defect", "of": {"defect": "Cd vacancy"}, "method": {"name": "DD-RSH-CAM supercell at one k-point, with the atoms held where r²SCAN left them after a search in PBEsol, and corrected for its size", "program": "VASP 6.6.1, with our DFT code for the band gap and the permittivities, and pydefect 0.10.1 for the correction", "known_error": "This sort of defect wasn't checked systematically, but donors' levels deeper than 0.1 eV were 0.4 eV from measured ones on average, and anion vacancies' 0.2 eV."}, "notes": ["Charges from +2 to −2 were calculated, in a supercell of 70 atoms whose images lie 10.7 Å apart. There, at one mean-value k-point, away from Γ, VASP relaxed 22 defect structures with PBEsol, and then, with r²SCAN, the best at each charge that the defect held. A relaxation stops, often at its first step in the second functional, once it is predicted to gain under 4 meV more in the first or 8 meV in the second, and that gain is counted. One that runs out of steps may have up to 50 meV left. The size correction (after Kumagai and Oba) uses a static permittivity of 10.2 to 10.5 by axis.", "At a charge of 0 or above, the vacancy's holes can bond the anions around it in many ways. So further starting structures brought those anions together, or moved one towards the empty site. The most promising new structures, if any, were also relaxed in r²SCAN, and count where it finds them clearly lower. A still lower one isn't ruled out.", "Only the nearest neighbours are listed, so longer bonds may be left out.", "The remaining notes are on the crystal's structure and ground state.", "The gap in r²SCAN is typically 20 to 30% too narrow, by our tests."], "caution": "Some of these results are doubtful; see the notes after them.", "values": {"host_band_gap_eV": 2.42, "stable_charges": null, "transition_levels": [{"charges": "+1/-1", "above_valence_band_eV": null, "below_conduction_band_eV": null}, {"charges": "-1/-2", "above_valence_band_eV": 1.22, "below_conduction_band_eV": 1.2}]}, "structure": {"cell": {"a": 4.05, "c": 50.354}, "sites": [["Cd", "3a", 0, 0, 0], ["Al", "3a", 0, 0, 0.1964], ["Al", "3a", 0, 0, 0.4], ["Al", "3a", 0, 0, 0.5944], ["Al", "3a", 0, 0, 0.7982], ["As", "3a", 0, 0, 0.0512], ["As", "3a", 0, 0, 0.2455], ["As", "3a", 0, 0, 0.4491], ["As", "3a", 0, 0, 0.8473], ["Se", "3a", 0, 0, 0.642]], "relaxed_in": "r²SCAN", "starting_structure": "a calculated one, made by putting other elements into a structure from the Materials Project or the Crystallography Open Database and relaxing it with the learned potential PET-OMat"}, "ground_state": {"method": "r²SCAN", "program": "our DFT code", "energy_above_hull_meV_per_atom": 11, "magnetic_order": "none"}, "notes_on_the_results": {"notes": ["VASP then ran DD-RSH-CAM on five of the defect's structures and on the perfect cell, with the atoms held. Those are the states that were stable in r²SCAN or might become so. The valence-band top is the perfect cell's highest level, moved by r²SCAN's step from its k-point to the true top, and the gap of 2.4 eV is DD-RSH-CAM's by our DFT code. DD-RSH-CAM's share of exact exchange falls from 100% at short range to 13% at long range, which is the inverse of the crystal's electronic permittivity, and is half way between at 0.4 Å.", "A hybrid can put a charge's structures and spins in another order than r²SCAN does, and tends to favour bonds between anions. So any other one that r²SCAN had relaxed was to be repeated too, if by r²SCAN's differences of energy it would come within 0.2 eV of being stable in DD-RSH-CAM, within 0.5 eV at a charge that DD-RSH-CAM hadn't yet run, or within 0.8 eV where it has more such bonds than r²SCAN's choice. That added one run, at a charge of +2, but that changes none of the stable states. One further state at a charge of +2 was left out, since r²SCAN holds its carriers only loosely. It may be stable all the same.", "The level (−1/−2) lies 1.22 eV above the valence-band top and 1.20 eV below the conduction-band bottom.", "Counting from the valence-band top, the study from r²SCAN's energies, in HSE06's gap of 2.2 eV, has (0/−1) not settled; (−1/−2) at 1.08 eV. That puts (−1/−2) 1.16 eV below HSE06's conduction-band bottom. That study's energy at a charge of −1 isn't plain r²SCAN's, whose self-interaction tends to spread a carrier. The trapped hole's energy is taken from its orbital, as calculated in the same structure without that carrier.", "At a charge of −2, its nearest As (at first 2.58 Å away) moves about 0.25 Å inwards, and its 3 nearest Se (at first 2.65 Å away) move about 0.25 Å inwards. At a charge of −1, with one unpaired electron and 73% of the atoms' spin on one As, its nearest As (at first 2.58 Å away) moves about 0.2 Å outwards, and its 3 nearest Se (at first 2.65 Å away) move about 0.3 Å inwards. At a charge of +1, with one unpaired electron and 64% of the atoms' spin on two Se, one Se atom nearby moves 1.9 Å towards the site, and then has 1 As at 2.47 Å and 2 Cd at 2.76 Å.", "With self-interaction taken out, the study in r²SCAN traps a hole 1.08 eV from the valence-band top, at a charge of −1. Methods can differ by half an eV or more on such a carrier, even on one structure.", "The study in r²SCAN has these doubts, which the hybrid hasn't tested. With the Fermi level at the valence-band top, Al on Cd's site and a distant vacancy of Al together cost 0.5 eV less, so there this vacancy may turn into such a pair.", "Separate calculations, on this crystal or similar ones, suggest that, at a charge of +2 or +1, the vacancy may have a lower structure than this search found, in which an atom of another element has left its own site for the empty one. So the values that this is estimated to change most aren't given, and others may be off by some tenths of an eV. The other values and notes are for the structures that were found, which may persist behind a barrier that wasn't calculated."]}, "run_times": {"this_property": ["Our DFT code, r²SCAN DFPT permittivity and Born charges with their ground state (10 atoms, 100 k-points, 675-point k-mesh for the density and further k-points of its own for the field's response): 51 s on 16 vCPUs (AMD EPYC).", "Our DFT code, RPA@r²SCAN dielectric matrix at one q-point with its ground state (10 atoms, 4 k-points, 995 empty bands, 150 eV screening cutoff): 23 s on 16 vCPUs (AMD EPYC).", "Our DFT code, DD-RSH-CAM single point (10 atoms, 49 k-points): 43 s on 16 vCPUs (AMD EPYC).", "Our DFT code, DD-RSH-CAM's screened stand-in single point with band energies (10 atoms, 49 k-points, bands at 1 k-point): 65 s on 16 vCPUs (AMD EPYC).", "Our DFT code, r²SCAN single point (10 atoms, 49 k-points): 10 s on 4 vCPUs (AMD EPYC).", "Our DFT code, HSE06 single point with band energies (10 atoms, 49 k-points, bands at 1 k-point): 46 s on 16 vCPUs (AMD EPYC).", "Our DFT code, r²SCAN single point with band energies (10 atoms, 100 k-points, bands at 4 k-points): 12 s on 4 vCPUs (AMD EPYC).", "Our DFT code, r²SCAN DFPT Γ-point phonons, permittivity and Born charges with their ground state (10 atoms, 100 k-points, 675-point k-mesh for the density and further k-points of its own for the field's response): 54 s on 16 vCPUs (AMD EPYC).", "pydefect, finite-size charge corrections, 27 runs: 2 to 5 s each on 4 vCPUs, summing to 71 s.", "Its runs, timed or not, include those on the perfect crystal, and the semilocal search for the defect's structures."]}}